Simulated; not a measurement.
{"formula": "Tl2FeCrF6", "space_group": "I4/mmm", "property": "effective masses", "method": {"name": "r²SCAN+U without spin–orbit coupling or phonons, as the bare bands' conductivity masses, averaged over each edge's carriers at 300 K", "program": "The DFT code and BoltzTraP2 26.3.1"}, "notes": ["A carrier's mass is the harmonic mean over directions.", "The distance to the next band is the least at one k-point, among the states within 0.1 eV of the edge.", "Spin–orbit coupling on its heavy atoms can change the masses markedly.", "The moments are held in their order, which a real crystal may have lost at 300 K. Another order, even of nearly the same energy, can halve or double a heavy mass.", "Values are capped at 50 mₑ. A heavier mass is only rough, and the interpolation's noise can make it far too light.", "These masses can depend strongly on the U, and with the same U two codes differed by a quarter in one of our tests. Real carriers in such a crystal may hop as small polarons, which are left out.", "The remaining notes are on the crystal's structure and ground state.", "In our tests on five chlorides and bromides, the gap in r²SCAN with a U was up to 1.5 eV too narrow. We have tested no fluoride, whose gap may be several eV too narrow.", "With spin–orbit coupling a gap in r²SCAN+U is usually too narrow, so it needn't be nearer the real one than the gap without.", "r²SCAN+U can choose the wrong magnetic order, or give one to a crystal that really has none."], "caution": "Some of these results are doubtful; see the notes after them.", "structure": {"cell": {"a": 5.841, "c": 8.855}, "sites": [["Tl", "4d", 0, 0.5, 0.25], ["Fe", "2a", 0, 0, 0], ["Cr", "2b", 0, 0, 0.5], ["F", "4e", 0, 0, 0.2233], ["F", "8h", 0.2593, 0.2593, 0]], "relaxed_in": "r²SCAN+U (U = 2.5 eV on Fe and 1 eV on Cr)", "starting_structure": "a calculated one from the Alexandria database"}, "values": {"electron_mass_mₑ": 0.48, "electron_masses_by_direction_mₑ": {"in the ab plane": 0.41, "along c": 0.75}, "electron_density_of_states_mass_mₑ": 0.49, "effective_density_of_conduction_states_at_300_K_per_cm3": 8.5e+18, "distance_to_the_next_conduction_band_of_its_spin_eV": 0.49, "hole_mass_mₑ": 6.7, "hole_masses_by_direction_mₑ": {"in the ab plane": "over 50", "along c": 2.3}, "hole_density_of_states_mass_mₑ": 14, "effective_density_of_valence_states_at_300_K_per_cm3": 1.3e+21, "distance_to_the_next_valence_band_of_its_spin_eV": 0.57}, "ground_state": {"method": "r²SCAN+U", "program": "dft", "energy_above_hull_meV_per_atom": 38, "magnetic_order": "antiferromagnetic"}, "notes_on_the_results": {"notes": ["Holes: 190 mₑ in the ab plane and 2.30 along c, with a harmonic mean of 6.75. Their density-of-states mass, with all bands and valleys, is 14.2 mₑ. At the edge's own wavevector, the next band of its spin lies 0.79 eV lower. Among the states within 0.1 eV of the edge, that vertical distance falls to about 0.57 eV.", "HSE06 puts a band edge in another valley, so the masses may differ from these.", "The gap of these bands, 1.49 eV, is well under HSE06's, 2.72, but HSE06 can overstate the gaps of such compounds, so either may be the nearer.", "The magnetic cell is twice as large as the crystal's primitive cell. That folds the bands, so the next band can be the same one, brought from another wavevector.", "The remaining notes are on the crystal's structure and ground state.", "The lowest calculated mixture of competing phases rests on the fitted energy of Fe, with which that metal's compounds are usually off by 0.1 eV for each of its atoms, and seldom by over 0.3. Alloys and other metal-rich compounds of Fe are left out in r²SCAN+U, and one of them might lower the mixture."], "on_the_method": {"known_error": "We have no test on magnets or on bands as narrow as its holes', whose masses depend strongly on the functional and the U, and whose real carriers often hop as small polarons."}}, "run_times": {"this_property": ["r²SCAN+U single point with band energies, 5 runs (20 atoms, 150 k-points, spin-polarised): from 14 s (bands at 30 k-points) to 66 s (bands at 320 k-points) on 16 vCPUs, summing to 2.8 min.", "BoltzTraP2, band interpolation and Boltzmann transport (20 atoms, 4 bands, 248 irreducible k-points): 4 s on 4 vCPUs (Intel Xeon).", "Together these used 46 vCPU-minutes."]}}